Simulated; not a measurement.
{"series": "Hf(CH3)2Cp2* + H* → Hf(CH3)2(Cp)* + CpH* (CpH is cyclopentadiene, C5H6) (Cp is cyclopentadienyl, C5H5), on the clean faces of conductors", "what_changes": "the face", "about": "These values are gathered from the members' own records, and the series may have further members that aren't given here. A pair of members is compared in the methods that have both. The methods disagree on it if two put it in opposite orders, each by more than any stated margin, and it's otherwise too close to tell if one is within that margin. Signs are counted likewise. A percentage is null where the mean size is within the margin. Agreement between methods doesn't show that they're right.", "quantities": [{"quantity": "the reaction's energy, in eV", "methods_and_checks": ["Plane-wave PAW DFT. rev-vdW-DF2 made the structures and vibrations, from starts that learned potentials proposed, and r²SCAN+rVV10, optB88-vdW and RPBE are single points on those structures. optB88-vdW is close kin to rev-vdW-DF2, so their agreement shows little, and RPBE has no dispersion, so it binds large fragments too weakly. A star marks what is adsorbed. Each fragment is alone in its cell on a clean face, where a film that grows is crowded and rough. Energies are electronic, with no zero-point energy unless they say so. Against 9 binding energies of H, O and small molecules on Ru, Rh and Ir, derived from measurements, the mean absolute error was 0.33 eV (29% of the mean size) in rev-vdW-DF2, 0.49 (43%) in r²SCAN+rVV10, 0.33 (29%) in optB88-vdW and 0.29 (25%) in RPBE. In rev-vdW-DF2, all of them were too strong. RPBE's error is mostly that of NH₃ and two alkanes, which it binds too weakly or not at all. In rev-vdW-DF2, 7 differences between them of over 0.2 eV (0.61 on average) were 25% off, and 100% had the right sign. So rev-vdW-DF2 missed our pass mark (0.2 eV and 25%, with differences under 50% off and 85% right in sign). Trends between faces are barely tested. No measured case had a halogen, a precursor or a large ligand, or was on Mo or a compound. In all 26 whole reactions that were checked against tabulated enthalpies (of metal halides, carbonyls and RuO₄), all four methods put the way from the gaseous precursor to the film too far uphill, by a mean 1.6 to 1.9 eV a molecule (47% to 57% of the mean size). Their spread doesn't show this error, and how it's shared among the steps is unknown."], "members": [{"member": "HfN(100)", "note": "Hf(CH3)2Cp2* is taken as it lands from the gas, with no full bond from its Hf to the slab. A form with one may be much lower, and may be the one in which it lands on another face. ", "rev-vdW-DF2": -1.13, "r²SCAN+rVV10": -1.43, "optB88-vdW": -1.15, "RPBE": -0.11}, {"member": "HfSi(210)", "note": "Hf(CH3)2Cp2* is taken as it lands from the gas, with no full bond from its Hf to the slab. A form with one may be much lower, and may be the one in which it lands on another face.", "rev-vdW-DF2": -0.58, "r²SCAN+rVV10": -0.51, "optB88-vdW": -0.39, "RPBE": 0.29}], "agreement": {"margin": 0.05, "all methods but RPBE": {"on_each_member's_sign": {"agree": 2, "disagree": 0}, "on_each_pair's_order": {"agree": 1, "disagree": 0}}, "all methods": {"on_each_member's_sign": {"agree": 1, "disagree": 1}, "on_each_pair's_order": {"agree": 1, "disagree": 0}}, "r²SCAN+rVV10 against rev-vdW-DF2": {"on_each_member's_sign": {"agree": 2, "disagree": 0}, "on_each_pair's_order": {"agree": 1, "disagree": 0}, "mean_difference": -0.115, "mean_absolute_difference_as_percent_of_the_mean_size": 21.6, "mean_absolute_difference_in_changes_between_members_as_percent_of_their_mean_size": 67.3}, "optB88-vdW against rev-vdW-DF2": {"on_each_member's_sign": {"agree": 2, "disagree": 0}, "on_each_pair's_order": {"agree": 1, "disagree": 0}, "mean_difference": 0.085, "mean_absolute_difference_as_percent_of_the_mean_size": 12.3, "mean_absolute_difference_in_changes_between_members_as_percent_of_their_mean_size": 38.2}, "RPBE against rev-vdW-DF2": {"on_each_member's_sign": {"agree": 1, "disagree": 1}, "on_each_pair's_order": {"agree": 1, "disagree": 0}, "mean_difference": 0.945, "mean_absolute_difference_as_percent_of_the_mean_size": 110.5, "mean_absolute_difference_in_changes_between_members_as_percent_of_their_mean_size": 27.3}}}, {"quantity": "the barrier, as the rise from the reactants to the highest of them, the top and the products, in eV", "methods_and_checks": ["Plane-wave PAW DFT. rev-vdW-DF2 made the structures and vibrations, from starts that learned potentials proposed, and r²SCAN+rVV10, optB88-vdW and RPBE are single points on those structures. optB88-vdW is close kin to rev-vdW-DF2, so their agreement shows little, and RPBE has no dispersion, so it binds large fragments too weakly. A star marks what is adsorbed. Each fragment is alone in its cell on a clean face, where a film that grows is crowded and rough. Energies are electronic, with no zero-point energy unless they say so. Against 15 barriers of small molecules on Ru, Rh, Ir and NiAl, derived from measurements (three are those of functionals that match molecular beams, one of them RPBE), the mean absolute error was 0.41 eV (46% of the mean size) in rev-vdW-DF2, 0.50 (55%) in r²SCAN+rVV10, 0.35 (39%) in optB88-vdW and 0.16 (18%) in RPBE. On average rev-vdW-DF2 put the 7 from the gas 0.56 eV (77%) too low, the 5 splittings on the surface 0.29 eV (31%) too low and the 3 recombinations 0.28 eV (22%) too high. In rev-vdW-DF2, 29 differences between them of over 0.2 eV (0.87 on average) were 58% off, and 86% had the right sign. So rev-vdW-DF2 missed our pass mark (0.2 eV and 25%, with differences under 50% off and 85% right in sign). RPBE met it. Trends between faces are barely tested. No measured case had a halogen, a precursor or a large ligand, or was on Mo or a silicide. In all 26 whole reactions that were checked against tabulated enthalpies (of metal halides, carbonyls and RuO₄), all four methods put the way from the gaseous precursor to the film too far uphill, by a mean 1.6 to 1.9 eV a molecule (47% to 57% of the mean size). Their spread doesn't show this error, and how it's shared among the steps is unknown."], "members": [{"member": "HfN(100)", "note": "Hf(CH3)2Cp2* is taken as it lands from the gas, with no full bond from its Hf to the slab. A form with one may be much lower, and may be the one in which it lands on another face. The minimum just before the top, with the reactants side by side, lies 0.67 eV below them apart, so the barrier from there is that much higher.", "rev-vdW-DF2": 1.33, "r²SCAN+rVV10": 1.24, "optB88-vdW": 1.39, "RPBE": 2.69}, {"member": "HfSi(210)", "note": "On the lowest proposed path DFT couldn't converge this step's saddle, so the barrier is only an estimate, which may be too high or too low. Hf(CH3)2Cp2* is taken as it lands from the gas, with no full bond from its Hf to the slab. A form with one may be much lower, and may be the one in which it lands on another face.", "r²SCAN+rVV10": 1.01, "optB88-vdW": 1.03, "RPBE": 1.7}]}]}